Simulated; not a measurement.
{"formula": "OsP2", "space_group": "Pnnm", "property": "the gap and the moments in a hybrid functional", "method": {"name": "a hybrid functional, starting from the crystal as relaxed in r²SCAN", "program": "dft", "settings": {"hybrid": "B3LYP"}, "run_in": "B3LYP", "as_run": ["The DFT code calculated the crystal as relaxed in r²SCAN, with no atom moved, in B3LYP, which has 20% exact exchange at every range, with parameters fitted to molecules."], "in_general": "Bands and any moments are made self-consistent in the hybrid from the ground state's magnetic order, with atoms held and without spin–orbit coupling. The less a crystal screens, the more exact exchange it needs. In our tests against 125 nonmagnetic solids' measured gaps, HSE06 was mostly nearer where PBE0 gave under 5 eV, which averaged 0.5 too wide. PBE0 was nearer above. Beyond 6.5 eV both fell short. The DFT code gives the levels and the moments, and our own scripts find the band edges among them."}, "notes": ["The DFT code calculated the crystal as relaxed in r²SCAN, with no atom moved, in B3LYP, which has 20% exact exchange at every range, with parameters fitted to molecules."], "structure": {"cell": {"a": 5.101, "b": 5.909, "c": 2.943}, "sites": [["Os", "2a", 0, 0, 0], ["P", "4g", 0.1633, 0.3729, 0]], "relaxed_in": "r²SCAN", "starting_structure": "a measured one from the Crystallography Open Database"}, "values": {"band_gap_by_B3LYP_in_eV": 1.8}, "notes_on_the_results": {"notes": ["Band gap (B3LYP): 1.80 eV, indirect, from a point near k = (0, 0.37, 0.19) to a point near k = (0, 0, 0.15). The least direct gap is 2.20 eV, at a point near k = (0, 0.23, 0.19). r²SCAN's own gap is 0.90 eV, and its least direct gap is 1.20 eV. Here k is in the reciprocal axes of the conventional cell."]}, "run_times": {"this_calculation": ["B3LYP single point (6 atoms, 250 k-points): 12 s on 16 vCPUs (Intel Xeon).", "B3LYP single point with band energies (6 atoms, 250 k-points, bands at 11 k-points): 22 s on 16 vCPUs (Intel Xeon).", "Together these used 9.1 vCPU-minutes."]}}